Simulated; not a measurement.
{"capacitor": "A film of wurtzite AlN (0001), 8 cation planes thick, at the polar bulk's lattice, between Ta(111) electrodes", "model": "It's a periodic stack at 0 K, which starts as one domain with abrupt, coherent interfaces, though the search may move their outermost anions. One slab of the electrode joins the film's top to the next image's bottom, which shorts the capacitor. The cell's area is 58.3 Å², each plane has 7 of the film's cations, and the electrodes are strained onto it. Unless a change is named, the film starts stoichiometric, in whole bilayers. Polarisation is counted from the flat, layered form's, so it points to the metal-polar face.", "method": "Plane-wave PAW DFT in VASP 6.6.1 at 520 eV, with 4 irreducible k-points, Gaussian smearing of 0.15 eV and no spin. For each face the learned potential PET-MAD proposed structures, from a basin-hopping search of the registry and the outermost atoms' places, at one orientation of the electrode. Where it found several low ones, they were ranked by three DFT steps each, in a film of 6 cation planes whose middle was held as in the bulk. The whole stack's atoms and its third cell vector were then relaxed in r²SCAN+rVV10, with PET-MAD proposing the steps. Every other method is a single point on that structure. A barrier is the distance from the Fermi level to the film's band edge, extrapolated to its outermost cations along the straight line of the electrostatic potential at its middle's atoms, whose slope is the field. In a polar (001) fluorite that line is fitted with a tail from each face, which falls to 31% a plane, so its field is the one that the middle would have without the faces' distortions. r²SCAN+rVV10's edges are those of a crystal that repeats the film's middle, on a Γ-centred mesh and without spin–orbit coupling. Each other method's edges are those, moved by its difference from r²SCAN+rVV10 in the bulk. r²SCAN+rVV10, PBEsol, LDA and RPBE, whose gaps are too small, are each self-consistent in the whole stack, as is TASK, whose gap is wider. The values with HSE06's edges keep r²SCAN+rVV10's potential and Fermi level in the stack. The polarisation is the Berry phase of the crystal that repeats the middle, and the displacement field adds the electrons' response to the film's field, by PBEsol's optical permittivity. A layer's offset is null where it lacks a fifth or more of the bulk's anions. A contact is a pair within 1.2 times the sum of its covalent radii, and isn't a bond where anions lie between two metals.", "known_errors": "These ideal interfaces miss our marks against measured ones, which are rough, oxidised and full of defects. Our 52 barriers with HSE06's edges are a mean of 0.6 eV (28%) off, counting three that we couldn't calculate as wholly wrong, and their changes between electrodes 0.47 eV (94%), with 71% of signs right. In GaN the Fermi level always came out too near the valence band, by up to 1.2 eV. In our own tests, HSE06 in the whole stack differed from its edges alone by a mean of 0.15 eV, and by up to 0.7 (25%). An electrode twice as thick moved two stacks' barriers by up to 0.07 eV (3%), and Quantum ESPRESSO matched VASP's PBEsol barriers to a mean of 0.01 eV (under 1%). The barriers' changes on switching also miss our mark. Eight are a mean of 0.7 eV (130%) from measured ones, which is worse than guessing no change. SrRuO₃'s screening length on BaTiO₃ is 2.1 and 3.4 times two measured ones. An electrode twice as thick moved two stacks' changes by 0.05 eV (14 and 10%). Faces of nearly the same energy can have very different barriers, and the search can miss a lower one. Between HfO₂, Hf₀.₅Zr₀.₅O₂ and ZrO₂ on one electrode, beyond the usual shift between those films, 30% of the barriers differed by over 0.25 eV (14% of their mean), and the worst by 2.5 eV, which can reverse the change on switching. So such a difference may come from the face that was found, and not from the film or electrode.", "numerical_checks": "The relaxation took 5 DFT points, and left a largest force of 0.020 eV/Å. A single point with spin ended with no moment over 0.05 µB. A finer k-mesh moves PBEsol's barriers by up to 0.007 eV (0.2% of its gap), and the voltage across the film from 0.065 to 0.076 V (by 18%).", "the_film's_bulk": {"lattice": "stress-free", "atoms_in_its_cell": 4, "that_cell's_r²SCAN+rVV10_edges_A": [3.101, 3.101, 4.968], "angles_deg": [90.0, 90.0, 120.0], "gaps_eV": {"r²SCAN+rVV10": 4.93, "PBEsol": 4.22, "LDA": 4.32, "RPBE": 4.34, "TASK": 6.01, "HSE06": 5.67}, "the_polar_phase's_r²SCAN+rVV10_polarisation_across_the_film_uC_per_cm2": 135.2, "its_PBEsol_optical_permittivity": 4.7}, "the_electrodes": {"crystal": "bcc Ta", "face": "Ta(111)", "r²SCAN+rVV10_bulk_a_b_c_A": [3.295, 3.295, 3.295], "principal_strains_to_fit_the_film_percent": [1.7, 1.7], "atomic_planes": 9, "atoms_in_its_first_plane": {"Ta": 3}}, "on_switching": {"about": "The downward state is the upward one inverted. Each polarity has its own lowest interfaces, so these include any change in their bonding or registry, which a real electrode may not follow. The effective screening length is ε₀ times the barrier's change over the displacement field's, and is negative where that bonding outweighs the imperfect screening.", "either_electrode": {"electron_barrier_with_the_polarisation_pointing_away_less_towards_it_eV": {"r²SCAN+rVV10": -0.1, "PBEsol": -0.06, "LDA": -0.03, "RPBE": -0.09, "TASK": -0.16, "the_methods_agree_in_sign": "too close to tell", "PBEsol_on_a_finer_k-mesh": -0.08}, "r²SCAN+rVV10_effective_screening_length_A": -0.003}}, "polarised_upwards": {"outcome": "It stays polar, with 100% of the bulk's polarisation across its middle.", "between_the_outermost_cation_planes_A": 17.45, "barriers_at_the_bottom_and_top_eV": {"HSE06's edges on r²SCAN+rVV10's line-up": {"for_electrons": [2.61, 2.71], "for_holes": [3.06, 2.97]}, "r²SCAN+rVV10": {"for_electrons": [2.52, 2.61], "for_holes": [2.41, 2.32]}, "PBEsol": {"for_electrons": [2.09, 2.16], "for_holes": [2.13, 2.07]}, "LDA": {"for_electrons": [2.2, 2.23], "for_holes": [2.13, 2.09]}, "RPBE": {"for_electrons": [2.16, 2.25], "for_holes": [2.19, 2.1]}, "TASK": {"for_electrons": [3.26, 3.43], "for_holes": [2.75, 2.59]}, "PBEsol_on_a_finer_k-mesh": {"for_electrons": [2.09, 2.16], "for_holes": [2.14, 2.06]}}, "upward_field_in_the_film_MV_per_cm": {"r²SCAN+rVV10": 0.6, "PBEsol": 0.4, "LDA": 0.2, "RPBE": 0.5, "TASK": 0.9}, "r²SCAN+rVV10_in_the_middle": {"upward_polarisation_of_its_structure_at_no_field_uC_per_cm2": 135.5, "upward_displacement_field_uC_per_cm2": 135.7, "strain_across_the_film_percent": 0.0}, "r²SCAN+rVV10_cation_planes_from_the_bottom": {"height_A": [0.0, 2.48, 4.97, 7.45, 9.94, 12.42, 14.9, 17.45], "cations'_offset_above_their_layer's_anions_A": [0.58, 0.59, 0.59, 0.59, 0.59, 0.59, 0.59, 0.63], "that_offset_in_the_bulk_A": [0.59, 0.59, 0.59, 0.59, 0.59, 0.59, 0.59, 0.59], "states_at_the_Fermi_level_per_eV_and_cation": [0.006, 0.00072, 7.2e-05, 1.3e-05, 7.7e-05, 0.00047, 0.0036, 0.021], "cations'_mean_Bader_charge_e": [2.39, 2.4, 2.4, 2.4, 2.4, 2.4, 2.4, 1.94]}, "r²SCAN+rVV10_interfaces": {"bottom": {"outermost_cations_to_the_electrode's_first_plane_A": 2.47, "that_plane's_buckling_A": 0.03, "outermost_non-metals'_heights_beyond_those_cations_A": {"N": [0.42, 0.48, 0.5, 0.5, 0.71, 0.71, 0.71]}, "contacts_from_the_film_to_the_electrode": [{"pair": "N–Ta", "per_nm2": 10.3, "shortest_and_mean_A": [2.03, 2.12]}, {"pair": "Al–Ta", "per_nm2": 25.7, "shortest_and_mean_A": [2.9, 3.16]}], "Bader_charge_of_the_electrode's_nearer_half_e_per_nm2": 4.37, "outermost_non-metals'_mean_Bader_charges_e": {"N": -2.22}, "search": "PET-MAD relaxed 192 structures, and DFT tried 4. In J/m² over the chosen one they had 0.09, 0.00, 0.17, 0.06 in r²SCAN+rVV10, roughly, and -0.00, 0.00, 0.09, 0.12 on PET-MAD."}, "top": {"outermost_cations_to_the_electrode's_first_plane_A": 1.99, "that_plane's_buckling_A": 0.03, "outermost_non-metals'_heights_beyond_those_cations_A": {"N": [-0.72, -0.72, -0.72, -0.7, -0.53, -0.52, -0.52]}, "contacts_from_the_film_to_the_electrode": [{"pair": "N–Ta", "per_nm2": 5.1, "shortest_and_mean_A": [2.51, 2.53]}, {"pair": "Al–Ta", "per_nm2": 25.7, "shortest_and_mean_A": [2.63, 2.88]}], "the_film_is_reconstructed_here": "Its outermost cations lie up to 1.8 Å from the bulk's sites.", "Bader_charge_of_the_electrode's_nearer_half_e_per_nm2": -0.98, "outermost_non-metals'_mean_Bader_charges_e": {"N": -2.4}, "search": "PET-MAD relaxed 192 structures, and DFT tried 4. In J/m² over the chosen one they had 0.00, 0.18, 0.23, 0.19 in r²SCAN+rVV10, roughly, and 0.00, 0.14, 0.16, 0.17 on PET-MAD."}}, "r²SCAN+rVV10_structure": {"formula": "N56Al56Ta27", "cell_A": [[-1.55, 8.056, 0.0], [-7.752, 2.685, 0.0], [1.003, 0.014, 28.947]], "only_these_atoms_are_printed": "those from 0.7 Å inside the outermost cations' planes to 3.7 Å outside", "atoms_x_y_z_A": "Ta -8.00 5.72 -2.85; Ta -4.04 6.33 -2.83; Ta -6.55 9.46 -2.83; Ta -1.46 5.77 -2.48; Ta -2.03 1.08 -2.48; Ta -5.79 3.91 -2.45; N -7.78 6.24 -0.71; N -4.63 6.26 -0.71; N -6.23 8.98 -0.71; N -1.60 0.91 -0.50; N -1.55 6.23 -0.50; N -6.19 3.61 -0.48; N -3.12 3.58 -0.42; Al -1.56 8.06 -0.03; Al -4.72 8.03 -0.03; Al -6.21 5.44 -0.02; Al -7.71 8.02 -0.02; Al -1.58 2.73 0.03; Al -3.14 5.33 0.03; Al -4.62 2.67 0.04; N -4.68 7.99 16.92; N -7.70 2.70 16.93; N -1.61 2.73 16.93; Al -3.04 7.09 17.42; Al -3.21 1.77 17.42; Al -7.74 4.57 17.43; Al -6.35 7.05 17.44; Al -1.59 4.65 17.45; Al -7.60 9.78 17.45; Al -4.66 4.48 17.50; Ta -4.75 7.72 19.42; Ta -7.43 2.77 19.45; Ta -1.83 2.94 19.45; Ta -2.64 5.95 20.14; Ta -4.38 1.95 20.14; Ta -6.98 5.49 20.14; Ta -7.79 8.06 21.02"}}, "notes_on_the_results": {"doubts": ["In this stack, the bottom electrode's planes 1 and 2, counted from the film, rearranged, with atoms up to 0.6 Å (rms) from its crystal's sites.", "In this stack, the top electrode's plane 1, counted from the film, rearranged, with atoms 0.7 Å (rms) from its crystal's sites."]}, "run_times": ["r²SCAN+rVV10 relaxation of the film's bulk crystal in VASP (4 atoms): 126 s on 32 vCPUs (AMD EPYC).", "r²SCAN+rVV10, PBEsol, LDA, RPBE, TASK band edges of the film's bulk crystal in VASP (4 atoms): 22 s on 32 vCPUs (AMD EPYC).", "HSE06 band edges of the film's bulk crystal in VASP (4 atoms): 49 s on 32 vCPUs (AMD EPYC).", "r²SCAN+rVV10 Berry phases and PBEsol optical permittivity of the film's bulk crystal in VASP (4 atoms): 206 s on 32 vCPUs (Intel Xeon).", "r²SCAN+rVV10 relaxation of an electrode's bulk crystal in VASP (2 atoms): 173 s on 16 vCPUs (AMD EPYC).", "search for an interface's structure with the learned potential PET-MAD, 2 runs (83 atoms): 272 to 356 s each on 32 vCPUs (AMD EPYC, Intel Xeon).", "first relaxation of a capacitor with the learned potential PET-MAD, 8 runs (111 to 139 atoms): 15 to 23 s each on 8 vCPUs (AMD EPYC).", "r²SCAN+rVV10 relaxation of a capacitor in VASP, with steps from PET-MAD, 8 runs (111 to 139 atoms): 898 to 2,716 s each on 32 vCPUs (AMD EPYC, Intel Xeon).", "r²SCAN+rVV10 single point of a capacitor in VASP, with Bader charges by critic2 (139 atoms): 1,100 s on 32 vCPUs (AMD EPYC).", "PBEsol, LDA, RPBE single points of a capacitor in VASP (139 atoms): 713 s on 32 vCPUs (AMD EPYC).", "PBEsol single point of a capacitor in VASP (139 atoms): 493 s on 32 vCPUs (Intel Xeon).", "r²SCAN+rVV10 single point of a capacitor with spin in VASP (139 atoms): 2,862 s on 32 vCPUs (AMD EPYC).", "TASK single point of a capacitor in VASP (139 atoms): 671 s on 32 vCPUs (Intel Xeon).", "r²SCAN+rVV10 band edges and Berry phase of a crystal that repeats the film's middle in VASP (4 atoms): 42 s on 32 vCPUs (AMD EPYC)."]}